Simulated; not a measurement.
{"material": "amorphous SiO₂/largely crystalline HfO₂ with an oxide layer of 50% Ce and 50% Ga", "family": "dipole layers between amorphous silica and largely crystalline hafnia", "design": {"dopant": "Ce", "codopant": "Ga", "share": 50}, "added_cations_1e14_per_cm2": {"Ce": 3.63, "Ga": 3.63}, "method": "Learned potentials made this structure. NEP89 quenched the two films, and PET-MAD relaxed them, and then, with every mass set to 25 u, melted the middle of the stack at 5000 K, held it at 3200 K for 4.5 ps, cooled it to 1400 K in 9 ps and then to 100 K, and relaxed it. r²SCAN at 500 eV (PAW, Γ point, dipole correction) then relaxed it for up to 12 steps, towards 0.12 eV/Å. Atoms tagged 0 stayed where the potentials put them, and those tagged 2 moved as one body. The undoped stacks' and crystalline oxides' values were calculated beforehand in the DFT code, with the same PAW files. A threshold shift is the vacuum step of a blank, which is the same stack with a layer of HfO₂, less this stack's.", "check_against_measurements": "This method missed its check: for six elements, differences between mean shifts were 0.32 V off, where 0.25 was allowed and predicting no change gives 0.44. That supports a large change's direction, and not its size. The other quantities are unchecked. No measured shift was compared for Ce. No measured shift was compared for Ga.", "limits": "There is no silicon channel, gate metal or fixed charge, and the layer was put at the interface by hand. The potentials have no explicit long-range electrostatics. PET-MAD's energies favour large dipoles more than r²SCAN's do, so it probably exaggerates differences between layers. The slab's free faces can set its gap. The melt's height is fixed by an assumed volume for each oxide, which the added thickness mostly repeats.", "note": "This is one small glass. Its step scatters from glass to glass by 0.6 to 1.2 V, depending on the layer, so only the mean of many is a prediction. A state's shares are as the DFT code divides it among the atoms, and another division would give other shares.", "zero_of_the_shifts": "The blank only adds HfO₂ to HfO₂, which should shift nothing, yet its vacuum step lies 0.26 ± 0.05 V from that of the stack with no layer, for an unknown cause. So the zero of these shifts is unsure by about that much, and those from the blank were mostly more negative than the measured ones. This layer's mean shift is negative from the blank and positive from the stack with no layer, so the calculation doesn't show which way it moves a threshold.", "threshold_shift_of_all_cells_V": {"mean": -0.253, "standard_error": 0.059, "cells": 126, "mean_from_the_stack_with_no_layer": 0.024}, "r2SCAN": {"vacuum_step_hafnia_less_silica_eV": -1.36, "slab_gap_eV": 1.277, "highest_filled_state_shares": {"Si": 0.0, "O": 0.94, "Hf": 0.04, "Ce": 0.01, "Ga": 0.0}, "lowest_empty_state_shares": {"Si": 0.0, "O": 0.03, "Hf": 0.0, "Ce": 0.97, "Ga": 0.0}, "threshold_shift_V": -0.058, "largest_force_left_eV_per_angstrom": 0.102, "dopants": {"Ce": {"effective_coordination_number": 4.92, "oxygen_bond_angstrom": 2.229, "share_of_its_oxygens_on_Si": 0.22, "share_of_its_oxygens_on_Hf": 0.72}, "Ga": {"effective_coordination_number": 4.5, "oxygen_bond_angstrom": 1.899, "share_of_its_oxygens_on_Si": 0.6, "share_of_its_oxygens_on_Hf": 0.4}}, "Si_O_Si_bridges": 41, "oxygens_on_one_Si": 14, "O_O_bonds": 0}, "structure_from_the_learned_potentials": {"cell_angstrom": [10.5, 10.5, 29.0], "elements": "Si O O Si Si Si Si O O Si Si O Si O O O O O O Si O O Si O O O O Si O Si O Si O O O O O O Si O O O Si O Si O Si Si O Si O Si Si O O Si O O O O O O O Si O Si O O O O O O O O O Hf Hf Hf O O O Hf O Hf O Hf O Hf Hf Hf O O O Hf O O Hf Hf O O Hf Hf O O O Hf O O Hf O O Hf O O O O O Hf Hf O O Hf O O Hf O O Hf Hf O O O O O O O O O O O Hf O O O Ce O O Ga O Ga O O O Ce Ga O Ce O O Ga O Ce O O O O", "tags": "0001100000110101011101100110010111110111010011111000110111100100101010101212122222122221221121121121212111221112112121221122122221112112112111221111111111111111111111", "positions_angstrom": [[0.76, 0.581, 5.884], [4.452, 4.374, 8.049], [8.65, 3.185, 6.772], [5.862, 5.712, 15.0], [9.795, 3.799, 10.463], [4.683, 7.5, 6.583], [5.706, 1.906, 5.976], [0.191, 9.733, 6.59], [2.17, 0.05, 5.231], [8.631, 1.666, 6.183], [5.914, 8.418, 9.9], [4.512, 7.683, 10.337], [9.533, 9.768, 7.733], [7.532, 9.902, 13.496], [4.379, 6.017, 5.97], [7.534, 0.054, 15.901], [1.183, 1.844, 6.809], [0.677, 10.397, 11.45], [8.409, 3.55, 11.225], [7.45, 2.33, 11.8], [5.341, 3.475, 5.711], [5.587, 9.818, 9.07], [6.486, 10.051, 12.261], [3.704, 10.429, 7.486], [3.813, 7.754, 7.939], [5.238, 9.194, 15.378], [0.171, 4.986, 11.203], [9.352, 4.511, 7.376], [2.787, 3.875, 6.073], [2.143, 7.19, 14.039], [4.206, 8.718, 5.592], [10.485, 6.468, 11.908], [10.261, 9.783, 9.168], [1.438, 6.526, 12.71], [4.124, 2.419, 12.57], [4.974, 10.131, 12.92], [7.197, 1.58, 5.433], [6.623, 8.771, 11.296], [3.192, 4.43, 9.138], [9.163, 6.434, 12.775], [8.646, 0.603, 7.426], [3.604, 3.885, 10.608], [1.56, 3.396, 7.02], [2.054, 3.38, 8.565], [3.206, 7.5, 9.406], [2.954, 10.444, 14.822], [0.625, 9.15, 10.38], [4.589, 2.61, 10.994], [2.073, 8.592, 9.828], [7.62, 7.162, 7.732], [9.89, 1.242, 5.19], [4.726, 0.668, 8.516], [4.166, 9.509, 14.223], [1.134, 2.25, 12.789], [8.622, 8.436, 7.728], [0.111, 1.414, 11.824], [6.91, 7.279, 9.212], [4.231, 1.472, 9.848], [6.515, 7.032, 14.241], [9.582, 4.357, 8.972], [0.354, 4.46, 6.741], [7.04, 2.372, 13.416], [4.675, 0.869, 5.256], [4.265, 4.461, 6.425], [0.062, 2.361, 10.471], [3.661, 10.243, 5.861], [2.655, 5.953, 9.386], [8.454, 5.859, 7.147], [10.431, 7.797, 10.967], [5.608, 1.663, 7.593], [5.124, 6.031, 16.406], [6.298, 7.531, 6.844], [5.136, 5.021, 20.185], [6.625, 1.561, 23.808], [3.748, 6.93, 18.562], [5.187, 1.56, 22.282], [8.713, 4.05, 16.5], [10.442, 5.055, 22.278], [6.299, 10.309, 21.995], [9.07, 5.054, 23.746], [3.773, 6.815, 21.802], [10.437, 1.559, 22.279], [9.899, 5.493, 15.464], [5.184, 8.561, 22.287], [3.771, 10.313, 21.799], [7.772, 10.308, 23.38], [9.031, 3.3, 21.794], [2.132, 7.227, 19.667], [7.775, 6.808, 23.38], [7.775, 3.305, 23.378], [8.628, 7.949, 15.432], [9.706, 3.461, 18.22], [3.813, 8.565, 23.76], [10.215, 7.243, 16.523], [10.282, 4.991, 20.19], [9.025, 6.81, 21.795], [4.267, 10.332, 19.452], [7.812, 10.229, 19.903], [1.373, 8.56, 23.807], [1.151, 6.642, 18.046], [2.522, 6.81, 23.384], [3.077, 2.07, 16.802], [6.308, 3.308, 21.986], [0.174, 1.622, 20.079], [6.224, 10.186, 18.685], [4.038, 3.385, 19.684], [1.058, 3.307, 21.987], [6.63, 5.056, 23.807], [1.08, 10.075, 15.518], [6.105, 3.078, 11.046], [5.02, 8.57, 20.226], [2.524, 3.307, 23.381], [4.265, 3.538, 17.684], [0.144, 8.263, 20.111], [1.051, 6.809, 21.994], [2.552, 2.042, 19.13], [1.049, 10.311, 21.993], [9.224, 6.756, 19.658], [2.52, 10.311, 23.384], [9.065, 8.56, 23.75], [7.702, 8.113, 19.786], [8.273, 3.503, 19.643], [3.815, 1.56, 23.756], [3.78, 3.306, 21.798], [0.983, 3.41, 19.213], [6.3, 6.81, 21.996], [1.378, 5.057, 23.807], [10.436, 8.56, 22.28], [5.191, 5.057, 22.283], [5.007, 4.663, 14.071], [10.175, 0.271, 14.522], [8.571, 2.386, 15.615], [9.021, 10.31, 21.793], [7.633, 5.413, 19.881], [4.188, 0.596, 17.603], [6.625, 8.559, 23.81], [4.932, 1.599, 20.208], [2.53, 5.852, 14.863], [1.372, 1.563, 23.808], [2.714, 3.087, 15.016], [0.678, 10.444, 18.795], [9.079, 1.465, 12.43], [3.819, 5.058, 23.752], [9.065, 1.554, 23.752], [5.941, 6.806, 19.23], [1.064, 8.024, 14.926], [0.389, 9.083, 17.17], [8.499, 0.994, 14.32], [7.224, 3.491, 17.84], [7.028, 8.889, 15.038], [1.679, 3.712, 17.297], [3.387, 8.143, 13.68], [1.349, 0.907, 17.092], [3.056, 5.386, 17.014], [5.358, 2.835, 13.984], [5.052, 2.019, 15.588], [6.46, 1.336, 17.097], [9.226, 10.332, 18.654], [8.867, 6.426, 17.75], [8.402, 6.374, 14.382], [6.896, 0.816, 11.344], [2.362, 3.88, 13.269], [7.337, 4.988, 15.266], [7.582, 1.708, 19.937], [2.401, 9.306, 19.351], [2.464, 4.784, 19.659]]}, "structure_after_r2SCAN": {"cell_angstrom": [10.5, 10.5, 29.0], "elements": "Si O O Si Si Si Si O O Si Si O Si O O O O O O Si O O Si O O O O Si O Si O Si O O O O O O Si O O O Si O Si O Si Si O Si O Si Si O O Si O O O O O O O Si O Si O O O O O O O O O Hf Hf Hf O O O Hf O Hf O Hf O Hf Hf Hf O O O Hf O O Hf Hf O O Hf Hf O O O Hf O O Hf O O Hf O O O O O Hf Hf O O Hf O O Hf O O Hf Hf O O O O O O O O O O O Hf O O O Ce O O Ga O Ga O O O Ce Ga O Ce O O Ga O Ce O O O O", "tags": "0001100000110101011101100110010111110111010011111000110111100100101010101212122222122221221121121121212111221112112121221122122221112112112111221111111111111111111111", "positions_angstrom": [[0.76, 0.581, 5.884], [4.452, 4.374, 8.049], [8.65, 3.185, 6.772], [6.35, 5.506, 15.087], [9.904, 3.714, 10.412], [4.683, 7.5, 6.583], [5.706, 1.906, 5.976], [0.191, 9.733, 6.59], [2.17, 0.05, 5.231], [8.631, 1.666, 6.183], [5.937, 8.401, 9.878], [4.549, 7.66, 10.347], [9.533, 9.768, 7.733], [7.85, 9.706, 13.355], [4.379, 6.017, 5.97], [7.984, -0.229, 15.758], [1.183, 1.844, 6.809], [0.795, 10.3, 11.39], [8.55, 3.485, 11.237], [7.534, 2.3, 11.758], [5.341, 3.475, 5.711], [5.588, 9.811, 9.072], [6.735, 9.989, 12.203], [3.704, 10.429, 7.486], [3.813, 7.754, 7.939], [5.631, 8.961, 15.26], [0.402, 4.835, 11.116], [9.352, 4.511, 7.376], [2.787, 3.875, 6.073], [2.495, 7.05, 13.823], [4.206, 8.718, 5.592], [10.765, 6.354, 11.759], [10.275, 9.754, 9.158], [1.771, 6.439, 12.475], [4.257, 2.436, 12.525], [5.259, 10.132, 12.922], [7.197, 1.58, 5.433], [6.731, 8.716, 11.232], [3.202, 4.426, 9.132], [9.489, 6.318, 12.681], [8.646, 0.603, 7.426], [3.679, 3.883, 10.588], [1.56, 3.396, 7.02], [2.054, 3.38, 8.565], [3.253, 7.482, 9.406], [3.297, 10.271, 14.859], [0.7, 9.09, 10.3], [4.676, 2.609, 10.942], [2.161, 8.621, 9.758], [7.62, 7.162, 7.732], [9.89, 1.242, 5.19], [4.726, 0.668, 8.516], [4.516, 9.384, 14.183], [1.299, 2.132, 12.675], [8.622, 8.436, 7.728], [0.236, 1.305, 11.739], [6.902, 7.239, 9.194], [4.236, 1.462, 9.847], [6.91, 6.772, 14.199], [9.582, 4.357, 8.972], [0.354, 4.46, 6.741], [7.151, 2.362, 13.34], [4.675, 0.869, 5.256], [4.265, 4.461, 6.425], [0.134, 2.253, 10.386], [3.661, 10.243, 5.861], [2.672, 5.946, 9.398], [8.454, 5.859, 7.147], [10.594, 7.668, 10.82], [5.608, 1.663, 7.593], [5.792, 5.894, 16.558], [6.298, 7.531, 6.844], [5.673, 4.614, 19.931], [7.178, 1.204, 23.568], [4.191, 6.51, 18.403], [5.74, 1.202, 22.042], [9.214, 3.757, 16.394], [10.995, 4.698, 22.038], [6.852, 9.951, 21.756], [9.623, 4.697, 23.506], [4.326, 6.458, 21.563], [10.99, 1.202, 22.039], [10.388, 5.13, 15.192], [5.737, 8.204, 22.048], [4.324, 9.956, 21.56], [8.325, 9.951, 23.14], [9.584, 2.942, 21.555], [2.531, 6.708, 19.46], [8.328, 6.45, 23.141], [8.328, 2.947, 23.138], [9.034, 7.637, 15.363], [10.085, 3.085, 18.17], [4.366, 8.208, 23.52], [10.696, 6.866, 16.312], [10.968, 4.812, 19.96], [9.578, 6.452, 21.556], [4.718, 9.925, 19.277], [8.236, 9.809, 19.706], [1.926, 8.203, 23.567], [1.703, 6.25, 17.697], [3.075, 6.452, 23.145], [3.417, 1.687, 16.62], [6.861, 2.951, 21.747], [0.715, 1.222, 19.895], [6.679, 9.855, 18.429], [4.508, 3.019, 19.456], [1.611, 2.95, 21.747], [7.184, 4.698, 23.568], [1.401, 9.778, 15.434], [6.212, 3.004, 10.929], [5.582, 8.207, 19.985], [3.077, 2.95, 23.142], [4.685, 3.218, 17.431], [0.632, 7.894, 19.852], [1.604, 6.452, 21.754], [3.017, 1.762, 18.909], [1.602, 9.953, 21.754], [9.659, 6.366, 19.443], [3.073, 9.953, 23.144], [9.618, 8.202, 23.511], [8.166, 7.722, 19.458], [8.56, 3.074, 19.471], [4.368, 1.203, 23.517], [4.333, 2.949, 21.559], [1.419, 3.059, 19.057], [6.853, 6.453, 21.757], [1.931, 4.7, 23.568], [10.989, 8.203, 22.04], [5.744, 4.7, 22.044], [5.287, 4.501, 14.388], [10.577, 0.001, 14.356], [9.045, 2.157, 15.413], [9.574, 9.953, 21.554], [8.137, 5.043, 19.725], [4.586, 0.273, 17.46], [7.178, 8.201, 23.57], [5.403, 1.238, 19.962], [2.871, 5.706, 14.647], [1.926, 1.206, 23.569], [3.056, 2.942, 14.922], [1.11, 9.972, 18.703], [9.267, 1.371, 12.435], [4.372, 4.701, 23.512], [9.618, 1.197, 23.513], [6.368, 6.408, 18.908], [1.373, 7.803, 14.708], [0.792, 8.681, 17.039], [8.902, 0.712, 14.231], [7.616, 3.112, 17.67], [7.437, 8.623, 14.891], [2.053, 3.393, 17.145], [3.721, 8.052, 13.558], [1.709, 0.545, 17.018], [3.534, 5.001, 16.763], [5.49, 2.699, 13.97], [5.3, 1.639, 15.426], [6.769, 0.992, 16.92], [9.666, 9.989, 18.508], [9.415, 5.903, 17.524], [8.811, 6.083, 14.288], [7.123, 0.759, 11.283], [2.435, 3.759, 13.219], [7.797, 4.731, 15.227], [7.987, 1.276, 19.85], [2.904, 8.869, 19.17], [2.965, 4.449, 19.46]]}, "run_times": ["melt and quench of 2 cells with the learned potential PET-MAD, 64 runs (166 atoms): 2,570 to 5,156 s each on 4 vCPUs (AMD EPYC, Intel Xeon).", "r²SCAN relaxation, 128 runs (166 atoms): 388 to 4,850 s each on 16 vCPUs (AMD EPYC, Intel Xeon).", "HSE06 single point, 4 runs (166 atoms): 879 to 1,239 s each on 16 vCPUs (AMD EPYC, Intel Xeon)."]}